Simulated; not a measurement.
{"formula": "Ag2HgTcF8", "space_group": "P2/m", "property": "electric field gradients and quadrupole couplings", "method": {"name": "r²SCAN", "program": "dft", "known_error": "These runs use the DFT code's usual PAW data, as the ground state did."}, "notes": ["The gradients are for atoms at rest. Vzz is the tensor's principal value of largest size. A coupling is the size of eQVzz/h, for the isotope's tabulated quadrupole moment Q (Stone, IAEA, INDC(NDS)-0833, 2021). A site's number counts its element's sites in the structure's order.", "Spin–orbit coupling is left out, which can move the gradients at and beside Hg. In our tests it moved some heavy elements' by next to nothing, and Bi's in Bi₂Se₃ by over half.", "We haven't compared a gradient at Hg with measurement, so the known error doesn't cover it.", "The gradients are those of the magnetic state, whose order, uneven filling of the orbitals or slight distortion can give a site a gradient or an asymmetry that the structure's symmetry forbids. Where it makes a site's atoms differ, the largest is given. An NQR line leaves out the hyperfine field of that order, which would split it.", "The remaining notes are on the crystal's structure and ground state.", "r²SCAN can choose the wrong magnetic order, or give one to a crystal that really has none."], "caution": "The crystal's structure or ground state is in some doubt; see the notes after the results.", "values": {"sites": {"Ag": {"Vzz_1e21_V_per_m2": 2.69, "asymmetry": 0.06}, "Hg": {"Vzz_1e21_V_per_m2": -42.2, "asymmetry": 0.6, "Vzz_axis": "towards a neighbouring F", "isotope": "201Hg", "quadrupole_coupling_size_MHz": 395, "highest_NQR_line_MHz": 209}, "Tc": {"Vzz_1e21_V_per_m2": 2.97, "asymmetry": 0.61, "isotope": "99Tc", "quadrupole_coupling_size_MHz": 9.26, "highest_NQR_line_MHz": 1.5}, "F1": {"Vzz_1e21_V_per_m2": 15.9, "asymmetry": 0.27}, "F2": {"Vzz_1e21_V_per_m2": 10.7, "asymmetry": 0.37}, "F3": {"Vzz_1e21_V_per_m2": 10.7, "asymmetry": 0.39}}}, "structure": {"cell": {"a": 4.881, "b": 7.409, "c": 5.27, "beta": 93.38}, "sites": [["Ag", "2i", 0, 0.2572, 0], ["Hg", "1g", 0.5, 0, 0.5], ["Tc", "1h", 0.5, 0.5, 0.5], ["F", "2m", 0.171, 0, 0.2454], ["F", "2n", 0.1677, 0.5, 0.2791], ["F", "4o", 0.3631, 0.3064, 0.7092]], "relaxed_in": "r²SCAN", "starting_structure": "a calculated one from the Alexandria database"}, "ground_state": {"method": "r²SCAN", "program": "dft", "energy_above_hull_meV_per_atom": 15, "magnetic_order": "antiferromagnetic"}, "notes_on_the_results": {"notes": ["The remaining notes are on the crystal's structure and ground state.", "Without a U, the gap in r²SCAN of a compound with moments on an open d shell can be several times too narrow."]}, "run_times": {"this_property": ["r²SCAN single point with electric field gradients (24 atoms, 112 k-points, spin-polarised): 30 s on 16 vCPUs (Intel Xeon)."]}}